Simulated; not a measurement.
{"formula": "Cs3Rb2I5", "space_group": "C2/m", "property": "refractive index and optical absorption", "method": {"name": "r²SCAN with spin–orbit coupling, by independent particles, with the shift that would give HSE06's gap without the coupling, and without excitons, local fields or phonons", "program": "dft", "known_error": "In our tests it missed 15 measured gaps of compounds of Tl, Pb or Bi by 0.4 eV on average, mostly too low, and eight refractive indices were 4% too high."}, "notes": ["Each transition is smeared by 0.1 eV, which limits how well an onset is placed.", "The onsets rest on HSE06's gap, which is too narrow in such halides, and leave out excitons, which lower a real edge and so take back part of that error. In our tests on five, that gap lay from 1.5 eV under the measured edge of absorption to 0.3 above it.", "The remaining notes are on the crystal's structure and ground state.", "The gap of a halide in r²SCAN+rVV10 is typically 25 to 35% too narrow, by our tests.", "With spin–orbit coupling a gap in r²SCAN+rVV10 is usually too narrow, so it needn't be nearer the real one than the gap without."], "structure": {"cell": {"a": 17.621, "b": 5.316, "c": 13.07, "beta": 119.62}, "sites": [["Cs", "2a", 0, 0, 0], ["Cs", "4i", 0.206, 0, 0.7975], ["Rb", "4i", 0.4019, 0, 0.5952], ["I", "2c", 0, 0, 0.5], ["I", "4i", 0.1959, 0, 0.3132], ["I", "4i", 0.4031, 0, 0.1102]], "relaxed_in": "r²SCAN+rVV10", "starting_structure": "a calculated one from the Alexandria database"}, "values": {"refractive_index_at_long_wavelengths": 1.7, "electronic_permittivity": 2.89, "refractive_index_at_589_nm": 1.74, "birefringence_at_long_wavelengths": 0.001, "birefringence_at_589_nm": 0.002, "abbe_number": 26, "onset_of_direct_absorption_at_1_per_μm_eV": 4.68, "onset_above_band_gap_eV": 0.05, "onset_of_direct_absorption_at_10_per_μm_eV": 5.26, "direct_absorption_at_589_nm_per_μm": 0, "efficiency_of_an_ideal_solar_cell_0.5_μm_thick_by_direct_absorption_percent": 0.0}, "ground_state": {"method": "r²SCAN+rVV10", "program": "dft", "energy_above_hull_meV_per_atom": 28, "magnetic_order": "none"}, "notes_on_the_results": {"notes": ["Every transition is moved up by 0.40 eV, which without the coupling would make the least direct gap 4.94 eV, as in HSE06. The coupling narrows r²SCAN's least direct gap by 0.31 eV, to 4.22 eV, which the shift makes 4.63 eV. It narrows r²SCAN's band gap by 0.31 eV, and the same change turns the 4.94 eV in HSE06 into 4.63 eV.", "The polarisations' onsets lie close together: their spread, from where one reaches 1 per μm to where all do, is 0.01 eV.", "Up to 12 eV, the mean ε₂, smoothed by 0.1 eV, has peaks of 3.8 at 6.8 eV and 4.4 at 8.2 eV.", "Without the coupling, by the same functional and shift, absorption would reach 1 per μm at 4.96 eV, which is 0.02 eV above its band gap of 4.94 eV; the index at 589 nm would be 1.73; the Abbe number would be 27.1; a film's efficiency would be 0.0%."]}, "run_times": {"this_property": ["r²SCAN single point (10 atoms, 24 k-points): 17 s on 4 vCPUs (Intel Xeon).", "r²SCAN single point (10 atoms, 108 k-points): 10 s on 16 vCPUs (Intel Xeon).", "r²SCAN single point with band energies (10 atoms, 24 k-points, bands at 61 k-points): 15 s on 16 vCPUs (Intel Xeon).", "r²SCAN single point with band energies (10 atoms, 24 k-points, bands at 5 k-points): 14 s on 4 vCPUs (Intel Xeon).", "HSE06 single point with band energies (10 atoms, 16 k-points, bands at 4 k-points): 27 s on 16 vCPUs (Intel Xeon).", "r²SCAN+SOC single point with band energies (10 atoms, 24 k-points, with a search for the band edges over many further k-points): 27 s on 16 vCPUs (Intel Xeon).", "r²SCAN+SOC single point with independent-particle optics (10 atoms, 54 k-points, 432-point k-mesh for the optics, 302 bands): 14 min on 16 vCPUs (Intel Xeon).", "r²SCAN single point with independent-particle optics (10 atoms, 54 k-points, 432-point k-mesh for the optics, 151 bands): 56 s on 16 vCPUs (Intel Xeon).", "r²SCAN single point with independent-particle optics (10 atoms, 36 k-points, 151 bands, k·p interpolation between the k-points): 1.8 min on 4 vCPUs (Intel Xeon).", "Together these used 4.6 vCPU-hours."]}}